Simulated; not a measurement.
{"formula": "Mg5Sb4", "space_group": "Cmce", "property": "electric field gradients and quadrupole couplings", "method": {"name": "r²SCAN", "program": "dft", "known_error": "In our tests on 74 crystals, 83 quadrupole couplings of various elements lay typically 10% from the measured ones, and within 25% four times in five, though small ones can be far off."}, "notes": ["The gradients are for atoms at rest. Vzz is the tensor's principal value of largest size. A coupling is the size of eQVzz/h, for the isotope's tabulated quadrupole moment Q (Stone, IAEA, INDC(NDS)-0833, 2021). A site's number counts its element's sites in the structure's order.", "Spin–orbit coupling is left out, which can move the gradients at and beside Sb. In our tests it moved some heavy elements' by next to nothing, and Bi's in Bi₂Se₃ by over half."], "caution": "Some of these results are doubtful; see the notes after them.", "structure": {"cell": {"a": 15.671, "b": 7.242, "c": 7.881}, "sites": [["Mg", "4a", 0, 0, 0], ["Mg", "16g", 0.1486, 0.155, 0.3317], ["Sb", "8d", 0.201, 0, 0], ["Sb", "8f", 0, 0.1308, 0.6414]], "relaxed_in": "r²SCAN", "starting_structure": "a guess, made by putting other elements into another crystal's structure, and relaxing or resizing it with learned potentials"}, "values": {"sites": {"Mg1": {"Vzz_1e21_V_per_m2": 1.09, "asymmetry": 0.99, "isotope": "25Mg", "quadrupole_coupling_size_MHz": 5.22, "highest_NQR_line_MHz": 1.38}, "Mg2": {"Vzz_1e21_V_per_m2": 0.95, "asymmetry": 0.55, "isotope": "25Mg", "quadrupole_coupling_size_MHz": 4.57, "highest_NQR_line_MHz": 1.3}, "Sb1": {"Vzz_1e21_V_per_m2": 3.54, "asymmetry": 0.2, "Vzz_axis": "along a (towards a neighbouring Mg)", "isotope": "121Sb", "quadrupole_coupling_size_MHz": 46.5, "highest_NQR_line_MHz": 13.8}, "Sb2": {"Vzz_1e21_V_per_m2": 38.0, "asymmetry": 0.04, "Vzz_axis": "towards a neighbouring Sb", "isotope": "121Sb", "quadrupole_coupling_size_MHz": 499, "highest_NQR_line_MHz": 150}}}, "ground_state": {"method": "r²SCAN", "program": "dft", "energy_above_hull_meV_per_atom": 158, "magnetic_order": "none"}, "notes_on_the_results": {"notes": ["By Löwdin's projections, Sb1's p orbital along the axis of Vzz holds 1.60 electrons, and the two across it 1.60 each on average; Sb2's p orbital along the axis of Vzz holds 1.11 electrons, and the two across it 1.65 each on average. These counts move charge from anions to cations, so they compare only between sites with like neighbours, and to about 0.03 electron. In our tests such counts followed large changes of a gradient, but not always those of about 10%.", "At Mg1 and Mg2, a coarser mesh of k-points may change the gradient by up to a quarter, or by 0.04 × 10²¹ V/m² where it is small.", "Where the asymmetry is near 1, Vzz's sign and axis say little.", "The remaining notes are on the crystal's structure and ground state.", "Another structure of this formula, one built by analogy with a form of Ba₅Sb₄, in space group Pnma, lies 99 meV per atom below the crystal."]}, "run_times": {"this_property": ["r²SCAN single point with electric field gradients, 2 runs (18 atoms): 14 s (240 k-points) and 24 s (384 k-points) on 16 vCPUs (AMD EPYC).", "r²SCAN single point (18 atoms, 240 k-points): 22 s on 16 vCPUs (AMD EPYC).", "Together these used 16 vCPU-minutes."]}}